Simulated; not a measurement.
{"formula": "TiPt3Al2", "space_group": "Pmmm", "property": "magnetic moments under pressure", "method": {"name": "r²SCAN, from cells of slightly less and more volume with the shape and atoms relaxed, at 0 K", "program": "dft", "known_error": "In our tests of r²SCAN on three strongly magnetic metals, the net moment's fall with pressure was within 12% of the measured one in two of them, but three times too small in YFe₂, and in 29 crystals whose d ln m/d ln V was 1 or more, another meta-GGA found no magnetic order in half, and typically differed by a factor of two in the rest."}, "notes": ["The values leave out spin–orbit coupling.", "The remaining notes are on the crystal's structure and ground state.", "r²SCAN can give a metal moments that are too large, or that the real one lacks, and can choose the wrong order."], "caution": "The crystal's structure or ground state is in some doubt; see the notes after the results.", "values": {"log_moment_slope_with_log_volume": 6.18, "hydrostatic_bulk_modulus_GPa": 202}, "structure": {"cell": {"a": 3.277, "b": 5.598, "c": 9.689}, "sites": [["Ti", "2m", 0, 0.2464, 0], ["Pt", "1d", 0.5, 0, 0.5], ["Pt", "1h", 0.5, 0.5, 0.5], ["Pt", "2s", 0.5, 0, 0.1866], ["Pt", "2t", 0.5, 0.5, 0.1849], ["Al", "4u", 0, 0.2506, 0.338]], "relaxed_in": "r²SCAN", "starting_structure": "a calculated one from the Alexandria database"}, "ground_state": {"method": "r²SCAN", "program": "dft", "energy_above_hull_meV_per_atom": 51, "magnetic_order": "antiferromagnetic"}, "notes_on_the_results": {"notes": ["With 2% less and more volume (steps of 0.02 in ln V), and the shape and atoms relaxed, in the same magnetic order, the pressure changes by +4.22 and −3.85 GPa, which is a bulk modulus of 202 GPa. Each 1% of volume changes a by 0.42%, b by 0.29% and c by 0.29%.", "The integral of the spin density's size, which is 0.07 μB per atom, changes by −14.02% when squeezed and by +10.72% when stretched, so d ln m/d ln V is 6.18.", "The remaining notes are on the crystal's structure and ground state.", "The crystal's relaxation began in space group P4/mmm with 6 atoms in the primitive cell, and didn't keep that symmetry.", "Against the structure on which the magnetic orders were first compared, the lowest one's relaxation strains the crystal by up to 8.5% and shifts atoms by up to 0.04 Å."]}, "run_times": {"this_property": ["r²SCAN relaxation in a fixed cell, 8 runs (24 atoms, 264 k-points, spin-polarised): from 2.2 min (4 steps) to 4.4 min (2 steps) on 16 vCPUs (Intel Xeon), summing to 24 min."]}}